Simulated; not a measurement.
{"formula": "Ba3(AsO4)2", "space_group": "R-3m", "property": "point defect", "of": {"defect": "interstitial H"}, "method": {"name": "r²SCAN supercell at one k-point, searched from several starting structures in PBEsol, relaxed in VASP, given its energies by single points in our DFT code, corrected for its size, and set against HSE06's band edges", "program": "VASP 6.6.1 for the supercells' structures, with our DFT code for their energies, our DFT code for the band edges and the permittivity, and pydefect 0.10.1 for the correction", "known_error": "This sort of defect wasn't checked systematically, but donors' levels deeper than 0.1 eV were 0.4 eV from measured ones on average, and anion vacancies' 0.6 eV; formation energies were 0.5 eV off for Schottky and Frenkel pairs, nearly all in halides, and a like calculation of neutral oxygen vacancies was 0.8 eV off. All those tests but the oxygen vacancies' had VASP's energies for the supercells, and not our DFT code's. The cells weren't relaxed again in our DFT code, which would usually change the energies only slightly. A capture's relaxation and emission peak are more sensitive to that."}, "notes": ["Charges from +1 to −1 were calculated, in a supercell of 52 atoms whose images lie 9.7 Å apart. There, at one mean-value k-point, away from Γ, VASP relaxed eleven defect structures with PBEsol, and then, with r²SCAN, the best at each charge that the defect held. A relaxation stops, often at its first step in the second functional, once it is predicted to gain under 4 meV more in the first or 8 meV in the second, and that gain is counted. One that runs out of steps may have up to 50 meV left. The size correction (after Kumagai and Oba) uses a static permittivity of 10 to 23 by axis.", "Only its likeliest places were calculated, so a lower one may have been missed. Only the nearest neighbours are listed, so longer bonds may be left out. HSE06 often makes so wide a gap too narrow, by a few tenths of an eV or, in the widest, by over 2 eV, so levels may lie further from one edge or both than is given, and one just inside the true gap may be missed. The edges' error also passes into the formation energies of charged states, and of those with a shallow or localised carrier.", "The remaining notes are on the crystal's structure and ground state.", "The gap in r²SCAN is typically 20 to 30% too narrow, by our tests."], "values": {"host_band_gap_eV": 6.28, "stable_charges": [1, -1], "transition_levels": [{"charges": "+1/-1", "above_valence_band_eV": 4.29, "below_conduction_band_eV": 1.99}], "formation_energy_with_fermi_level_at_valence_band_top_eV": {"+1": -2.46, "0": 2.33, "-1": 6.13}, "formation_energy_with_fermi_level_in_mid_gap_eV": 0.68, "growth_for_these_energies": {"favours_the_defect": "most", "chemical_potentials_from_elements_at_0_K_eV": {"H": -0.71}, "in_equilibrium_with": ["H₂ gas at 1000 K and 1 bar"]}, "capture_of_a_carrier": {"charge_before": -1, "captures": "hole", "zero_phonon_line_eV": 3.8, "relaxation_energy_eV": 1.53, "mean_phonon_energy_meV": 51, "huang_rhys_factor": 29.8, "classical_barrier_to_nonradiative_capture_eV": 0.84, "emission_peak_if_radiative_eV": 2.27, "emission_width_at_300_K_eV": 0.76}}, "structure": {"cell": {"a": 5.783, "c": 21.291}, "sites": [["Ba", "3a", 0, 0, 0], ["Ba", "6c", 0, 0, 0.2061], ["As", "6c", 0, 0, 0.4071], ["O", "6c", 0, 0, 0.3279], ["O", "18h", 0.1595, 0.8405, 0.5659]], "relaxed_in": "r²SCAN", "starting_structure": "a measured one from the Crystallography Open Database"}, "ground_state": {"method": "r²SCAN", "program": "our DFT code", "energy_above_hull_meV_per_atom": 0, "magnetic_order": "none"}, "notes_on_the_results": {"notes": ["Aligned by the mean electrostatic potential, HSE06's valence-band top lies 0.82 eV below r²SCAN's, and its conduction-band bottom 0.34 eV above r²SCAN's, whose gap is 5.12 eV with the supercell's settings. Unless it is said below, a deep level stays put while those edges move, so its depth changes by that edge's shift.", "The formation energies and levels are from single points in our DFT code with r²SCAN, at the same k-point, on the structures that VASP relaxed: the perfect cell's and the defect's at charges of +1, 0 and −1. The elements' energies are our DFT code's too, as the chemical potentials are. The structures, the spins, the orbitals that decide which states count and the relaxation that follows a capture are VASP's. So are r²SCAN's own gap and band edges above, and the energy by which the perfect crystal traps a carrier, which therefore compares only roughly with the energies here.", "The level (+1/−1) takes more than one electron at once (negative U), and there the charge 0 lies 0.49 eV higher.", "At a charge of +1, it has 1 O at 1.10 Å. At a charge of −1, it has 1 O at 0.99 Å, and one O atom has moved 1.2 Å towards it.", "At a charge of −1 the defect can capture a hole from the valence-band top, which frees 3.80 eV. The atoms then move, by 4.0 amu^½ Å in mass-weighted distance, and give 1.53 eV to phonons, so the emission peaks at 2.27 eV. Of that relaxation, 0.46 eV is the correction for the cell's size, mostly for the ions' polarisation beyond it. The motion and its forces are only those within the cell. By the forces that set off that motion, the phonons' mean energy is 51 meV, and so the Huang–Rhys factor is 30. That makes the band 0.66 eV wide at half its height in the cold, and 0.76 eV at 300 K. The two states' parabolas cross 0.84 eV up, which is the classical barrier to capture without light. Any error in HSE06's gap passes into these energies. This capture is at the level (0/−1), 3.80 eV above the valence-band top and 2.48 eV below the conduction-band bottom. That isn't among the levels above, since the state at a charge of 0 misses being stable by 0.49 eV where it comes nearest. In that state, with one unpaired electron and 81% of the atoms' spin on one As and two O, it has 1 O at 1.02 Å, and one O atom has moved 0.8 Å towards it. Stiff modes rule the phonons' mean energy, so the Huang–Rhys factor is a lower bound. The hole is taken from its band's edge, though by this method it first traps itself in this crystal, by 0.98 eV, which would lower the zero-phonon line by as much. In our tests in GaN, this method's emission peaks were 0.15 to 0.9 eV too low.", "In r²SCAN the lowest state at a charge of −1 came from the proton's own structure, and lies 0.35 eV below the best from the other starting structures.", "H is bonded at −1 as it is at +1, so it isn't a hydride there, and the two electrons are on the host.", "H₂ is taken as no richer than at 1000 K and 1 bar, and all else is at 0 K. Steam and hydrogen's other gaseous compounds are counted only as solids at 0 K, so in a crystal that hydrogen reduces easily the true formation energy is higher. With the Fermi level less than 2.46 eV above the valence-band top, or less than 0.15 eV below the conduction-band bottom, its energy is below zero, so it would form until it had pushed the Fermi level back."]}, "run_times": {"this_property": ["Our DFT code, r²SCAN single point, 5 runs: from 7 s (13 atoms, 4×4×4 k-mesh) to 28 s (53 atoms, 1 k-point, spin-polarised) on 4 vCPUs, summing to 80 s.", "Our DFT code, HSE06 single point with band energies (13 atoms, 25 k-points, bands at 1 k-point): 20 s on 16 vCPUs (AMD EPYC).", "Our DFT code, r²SCAN single point with band energies (13 atoms, 108 k-points, bands at 4 k-points): 11 s on 4 vCPUs (AMD EPYC).", "Our DFT code, r²SCAN DFPT Γ-point phonons, permittivity and Born charges with their ground state (13 atoms, 4×4×4 k-mesh, further k-points of its own for the field's response): 24 s on 16 vCPUs (AMD EPYC).", "pydefect, finite-size charge corrections, 13 runs: 2 to 5 s each on 4 vCPUs, summing to 38 s.", "Its runs, timed or not, include those on the perfect crystal, and any on an element, but not those behind its hull of competing phases."]}}